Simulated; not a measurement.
{"material": "amorphous SiO₂/largely crystalline HfO₂ with an oxide layer of 75% Th and 25% Mg", "family": "dipole layers between amorphous silica and largely crystalline hafnia", "design": {"dopant": "Th", "codopant": "Mg", "share": 25}, "added_cations_1e14_per_cm2": {"Mg": 1.81, "Th": 5.44}, "method": "Learned potentials made this structure. NEP89 quenched the two films, and PET-MAD relaxed them, and then, with every mass set to 25 u, melted the middle of the stack at 5000 K, held it at 3200 K for 4.5 ps, cooled it to 1400 K in 9 ps and then to 100 K, and relaxed it. r²SCAN at 500 eV (PAW, Γ point, dipole correction) then relaxed it for up to 12 steps, towards 0.12 eV/Å. Atoms tagged 0 stayed where the potentials put them, and those tagged 2 moved as one body. The undoped stacks' and crystalline oxides' values were calculated beforehand in the DFT code, with the same PAW files. A threshold shift is the vacuum step of a blank, which is the same stack with a layer of HfO₂, less this stack's.", "check_against_measurements": "This method missed its check: for six elements, differences between mean shifts were 0.32 V off, where 0.25 was allowed and predicting no change gives 0.44. That supports a large change's direction, and not its size. The other quantities are unchecked. No measured shift was compared for Th.", "limits": "There is no silicon channel, gate metal or fixed charge, and the layer was put at the interface by hand. The potentials have no explicit long-range electrostatics. PET-MAD's energies favour large dipoles more than r²SCAN's do, so it probably exaggerates differences between layers. The slab's free faces can set its gap. The melt's height is fixed by an assumed volume for each oxide, which the added thickness mostly repeats.", "note": "This is one small glass. Its step scatters from glass to glass by 0.6 to 1.2 V, depending on the layer, so only the mean of many is a prediction. A state's shares are as the DFT code divides it among the atoms, and another division would give other shares.", "zero_of_the_shifts": "The blank only adds HfO₂ to HfO₂, which should shift nothing, yet its vacuum step lies 0.26 ± 0.05 V from that of the stack with no layer, for an unknown cause. So the zero of these shifts is unsure by about that much, and those from the blank were mostly more negative than the measured ones.", "threshold_shift_of_all_cells_V": {"mean": -0.426, "standard_error": 0.066, "cells": 126, "mean_from_the_stack_with_no_layer": -0.151}, "r2SCAN": {"vacuum_step_hafnia_less_silica_eV": -0.825, "slab_gap_eV": 4.239, "highest_filled_state_shares": {"O": 0.94, "Si": 0.01, "Hf": 0.04, "Th": 0.01, "Mg": 0.0}, "lowest_empty_state_shares": {"O": 0.53, "Si": 0.03, "Hf": 0.08, "Th": 0.34, "Mg": 0.02}, "threshold_shift_V": -0.798, "largest_force_left_eV_per_angstrom": 0.555, "dopants": {"Mg": {"effective_coordination_number": 4.05, "oxygen_bond_angstrom": 2.01, "share_of_its_oxygens_on_Si": 0.5, "share_of_its_oxygens_on_Hf": 0.38}, "Th": {"effective_coordination_number": 5.65, "oxygen_bond_angstrom": 2.342, "share_of_its_oxygens_on_Si": 0.4, "share_of_its_oxygens_on_Hf": 0.64}}, "Si_O_Si_bridges": 42, "oxygens_on_one_Si": 13, "O_O_bonds": 0}, "structure_from_the_learned_potentials": {"cell_angstrom": [10.5, 10.5, 29.0], "elements": "O Si O Si O O O Si Si Si Si O O O O O O O Si O O O O O O O O Si Si O O O Si Si Si Si O O O O O Si O Si Si O O Si O O O Si Si Si O O Si O O O O O O O O O O Si Si O O Si O O O O Hf O Hf O Hf O O O O O O O Hf O O O O Hf O Hf Hf Hf Hf Hf O O O O O O O O Hf Hf O O O O O O O O Hf Hf O O Hf O Hf O O Hf O Hf O Hf O O Hf O Hf O Hf Hf O Hf O O O Th O O O O Th Th O O Th O O O O O O Th Mg Th Mg O", "tags": "1110001101110111100011001101110100101100111100011110000000010000010000011221121111111212211212212211222212111121112221121222222221121121221211221111111111111111111111", "positions_angstrom": [[8.647, 5.705, 11.843], [2.551, 1.569, 12.18], [6.979, 2.468, 10.055], [8.991, 2.382, 6.223], [5.299, 9.043, 7.122], [9.316, 6.219, 5.137], [1.89, 9.742, 9.845], [6.461, 7.834, 14.491], [4.609, 7.704, 7.705], [2.298, 4.618, 11.446], [8.322, 2.111, 11.007], [6.437, 0.53, 14.63], [9.418, 9.768, 7.484], [2.5, 1.588, 10.553], [6.958, 5.505, 9.451], [3.113, 5.971, 11.824], [4.405, 5.124, 9.382], [3.86, 3.095, 8.01], [1.38, 1.75, 6.582], [6.755, 5.609, 5.129], [2.614, 0.316, 15.647], [4.879, 7.589, 9.335], [10.026, 8.776, 5.136], [5.055, 3.831, 5.871], [6.599, 4.308, 12.705], [8.784, 0.976, 9.852], [8.08, 2.36, 7.577], [5.54, 6.129, 9.859], [9.773, 4.848, 11.042], [1.406, 8.14, 11.864], [10.437, 7.407, 7.335], [8.154, 1.729, 12.542], [5.292, 5.45, 5.803], [2.692, 6.386, 6.154], [2.49, 0.644, 9.256], [8.342, 5.941, 8.763], [5.865, 6.497, 11.428], [9.676, 5.481, 9.544], [0.071, 2.704, 6.495], [8.96, 0.892, 5.518], [2.136, 4.305, 9.817], [7.742, 10.36, 15.362], [9.437, 3.291, 10.939], [0.664, 9.244, 10.876], [9.948, 10.167, 5.986], [8.339, 5.241, 7.322], [8.464, 3.611, 5.304], [7.589, 1.493, 8.854], [7.272, 6.784, 13.573], [10.446, 10.301, 11.762], [2.92, 3.296, 12.272], [4.161, 2.634, 6.488], [5.199, 0.071, 7.637], [8.218, 5.172, 5.703], [0.951, 0.298, 5.984], [2.693, 2.35, 5.816], [10.4, 7.28, 5.704], [2.547, 5.174, 7.247], [3.906, 0.121, 8.615], [10.216, 8.507, 9.79], [8.208, 7.57, 8.604], [5.4, 6.366, 7.17], [3.919, 6.022, 5.12], [6.625, 0.3, 8.345], [1.715, 1.569, 8.145], [4.312, 1.8, 14.265], [4.995, 1.237, 6.511], [9.597, 8.398, 8.334], [3.162, 4.442, 8.575], [3.12, 7.67, 7.048], [1.366, 6.71, 5.302], [7.096, 5.773, 12.355], [5.295, 4.732, 18.137], [1.737, 9.842, 23.876], [1.738, 6.344, 23.88], [7.708, 0.104, 16.971], [3.999, 4.504, 19.757], [1.736, 2.842, 23.876], [6.204, 9.716, 18.036], [0.056, 6.378, 20.246], [4.065, 1.277, 19.655], [10.213, 8.057, 18.138], [2.84, 6.108, 19.38], [5.278, 6.283, 20.291], [3.019, 8.085, 14.099], [4.142, 4.595, 21.867], [7.854, 4.833, 18.207], [9.392, 4.6, 21.865], [2.888, 8.093, 23.452], [4.884, 9.812, 19.92], [10.42, 9.821, 20.27], [9.396, 8.092, 21.867], [10.301, 1.074, 18.058], [2.885, 1.093, 23.449], [6.663, 1.095, 22.063], [1.077, 6.613, 18.455], [0.302, 9.842, 22.347], [5.553, 6.344, 22.351], [3.86, 7.945, 19.751], [9.016, 8.287, 19.732], [9.389, 1.099, 21.864], [1.417, 4.595, 22.062], [9.428, 9.846, 23.815], [9.426, 2.847, 23.816], [0.658, 2.629, 16.328], [9.43, 6.344, 23.822], [5.532, 1.296, 18.245], [7.496, 8.086, 18.237], [6.636, 6.372, 18.721], [9.271, 4.64, 19.715], [6.667, 4.596, 22.061], [2.15, 5.227, 14.729], [0.05, 2.841, 20.158], [4.99, 7.666, 18.165], [4.138, 1.094, 21.866], [6.989, 6.344, 23.879], [4.179, 9.845, 23.824], [0.243, 4.705, 18.307], [6.645, 3.069, 18.141], [8.134, 1.095, 23.448], [2.78, 2.965, 19.907], [4.179, 6.342, 23.82], [8.139, 8.093, 23.451], [1.422, 8.094, 22.06], [2.885, 4.592, 23.45], [6.986, 2.846, 23.878], [6.669, 8.093, 22.062], [5.549, 2.845, 22.35], [6.988, 9.843, 23.877], [9.279, 0.987, 19.792], [7.477, 2.807, 16.343], [5.55, 9.843, 22.351], [9.094, 0.655, 14.928], [8.059, 6.421, 20.132], [0.3, 2.845, 22.347], [8.106, 2.669, 19.427], [8.136, 4.595, 23.45], [1.414, 1.094, 22.06], [4.331, 10.319, 14.699], [0.302, 6.345, 22.351], [5.358, 2.932, 20.175], [1.31, 2.784, 18.338], [4.144, 8.1, 21.869], [4.176, 2.844, 23.819], [2.502, 0.977, 18.442], [6.333, 2.809, 14.292], [0.703, 4.981, 11.82], [2.225, 8.545, 18.879], [5.042, 9.68, 16.439], [2.788, 3.898, 17.381], [3.902, 5.879, 16.306], [3.673, 8.167, 12.012], [0.387, 8.845, 15.274], [7.864, 10.07, 19.684], [1.034, 7.171, 14.266], [1.867, 7.053, 16.622], [5.689, 6.94, 15.582], [1.323, 1.702, 13.248], [5.409, 8.714, 13.565], [3.394, 0.149, 12.512], [4.729, 4.113, 15.27], [2.463, 2.959, 15.062], [9.308, 1.849, 16.477], [1.288, 9.779, 17.134], [9.958, 0.896, 13.193], [7.664, 8.773, 15.048]]}, "structure_after_r2SCAN": {"cell_angstrom": [10.5, 10.5, 29.0], "elements": "O Si O Si O O O Si Si Si Si O O O O O O O Si O O O O O O O O Si Si O O O Si Si Si Si O O O O O Si O Si Si O O Si O O O Si Si Si O O Si O O O O O O O O O O Si Si O O Si O O O O Hf O Hf O Hf O O O O O O O Hf O O O O Hf O Hf Hf Hf Hf Hf O O O O O O O O Hf Hf O O O O O O O O Hf Hf O O Hf O Hf O O Hf O Hf O Hf O O Hf O Hf O Hf Hf O Hf O O O Th O O O O Th Th O O Th O O O O O O Th Mg Th Mg O", "tags": "1110001101110111100011001101110100101100111100011110000000010000010000011221121111111212211212212211222212111121112221121222222221121121221211221111111111111111111111", "positions_angstrom": [[8.669, 6.016, 11.88], [2.594, 1.6, 12.208], [6.922, 2.46, 10.052], [8.991, 2.382, 6.223], [5.299, 9.043, 7.122], [9.316, 6.219, 5.137], [1.779, 9.925, 9.89], [6.22, 7.966, 14.558], [4.609, 7.704, 7.705], [2.192, 4.757, 11.368], [8.267, 2.163, 11.037], [6.004, 0.75, 14.384], [9.418, 9.768, 7.484], [2.798, 1.676, 10.566], [6.955, 5.511, 9.462], [3.128, 6.046, 11.654], [4.419, 5.113, 9.383], [3.86, 3.095, 8.01], [1.38, 1.75, 6.582], [6.755, 5.609, 5.129], [2.206, 0.646, 15.447], [4.86, 7.586, 9.327], [10.026, 8.776, 5.136], [5.055, 3.831, 5.871], [6.679, 4.518, 12.682], [8.832, 1.106, 9.848], [8.08, 2.36, 7.577], [5.537, 6.135, 9.874], [9.685, 4.993, 11.085], [1.342, 8.102, 11.737], [10.437, 7.407, 7.335], [8.039, 1.676, 12.522], [5.292, 5.45, 5.803], [2.692, 6.386, 6.154], [2.535, 0.732, 9.289], [8.342, 5.941, 8.763], [5.897, 6.631, 11.405], [9.657, 5.491, 9.547], [0.071, 2.704, 6.495], [8.96, 0.892, 5.518], [2.074, 4.365, 9.76], [7.237, 10.67, 15.313], [9.248, 3.463, 11.106], [0.59, 9.281, 10.859], [9.948, 10.167, 5.986], [8.339, 5.241, 7.322], [8.464, 3.611, 5.304], [7.583, 1.51, 8.863], [7.18, 6.968, 13.677], [10.186, 10.08, 11.841], [2.688, 3.485, 12.24], [4.161, 2.634, 6.488], [5.199, 0.071, 7.637], [8.218, 5.172, 5.703], [0.951, 0.298, 5.984], [2.693, 2.35, 5.816], [10.4, 7.28, 5.704], [2.547, 5.174, 7.247], [3.906, 0.121, 8.615], [10.244, 8.487, 9.752], [8.208, 7.57, 8.604], [5.4, 6.366, 7.17], [3.919, 6.022, 5.12], [6.625, 0.3, 8.345], [1.715, 1.569, 8.145], [3.736, 1.792, 13.536], [4.995, 1.237, 6.511], [9.597, 8.398, 8.334], [3.162, 4.442, 8.575], [3.12, 7.67, 7.048], [1.366, 6.71, 5.302], [7.112, 6.014, 12.394], [4.503, 5.207, 17.714], [0.828, 10.363, 23.438], [0.829, 6.865, 23.442], [7.008, 0.61, 16.861], [3.079, 5.003, 19.261], [0.827, 3.363, 23.439], [5.459, 10.225, 17.85], [-0.847, 6.935, 19.777], [3.226, 1.802, 19.254], [9.43, 8.566, 17.659], [1.893, 6.662, 19.198], [4.414, 6.76, 19.833], [2.749, 8.222, 14.106], [3.234, 5.116, 21.429], [7.034, 5.296, 17.728], [8.483, 5.121, 21.428], [1.979, 8.614, 23.014], [4.007, 10.33, 19.536], [9.565, 10.343, 19.801], [8.487, 8.613, 21.429], [9.5, 1.713, 17.736], [1.976, 1.614, 23.011], [5.754, 1.616, 21.625], [0.278, 7.102, 18.027], [-0.607, 10.363, 21.909], [4.644, 6.865, 21.913], [2.997, 8.415, 19.332], [8.216, 8.731, 19.308], [8.48, 1.62, 21.426], [0.508, 5.116, 21.624], [8.52, 10.367, 23.377], [8.518, 3.368, 23.378], [0.124, 3.025, 15.946], [8.521, 6.865, 23.384], [4.682, 1.792, 17.811], [6.703, 8.596, 17.887], [5.802, 6.86, 18.211], [8.374, 5.141, 19.27], [5.758, 5.116, 21.623], [1.755, 5.446, 14.394], [-0.856, 3.375, 19.766], [4.13, 8.134, 17.782], [3.23, 1.615, 21.428], [6.08, 6.865, 23.442], [3.27, 10.366, 23.386], [-0.622, 5.191, 17.886], [5.82, 3.554, 17.63], [7.225, 1.616, 23.01], [1.882, 3.419, 19.66], [3.27, 6.863, 23.382], [7.23, 8.614, 23.013], [0.513, 8.614, 21.623], [1.976, 5.113, 23.013], [6.077, 3.367, 23.44], [5.76, 8.614, 21.624], [4.64, 3.366, 21.912], [6.079, 10.364, 23.439], [8.344, 1.482, 19.378], [6.85, 3.21, 15.908], [4.641, 10.364, 21.914], [8.7, 0.842, 15.001], [7.185, 6.872, 19.673], [-0.609, 3.366, 21.91], [7.19, 3.164, 19.006], [7.228, 5.116, 23.012], [0.505, 1.614, 21.622], [3.742, 10.321, 14.468], [-0.607, 6.866, 21.913], [4.458, 3.457, 19.722], [0.504, 3.336, 18.084], [3.235, 8.621, 21.432], [3.267, 3.365, 23.381], [1.681, 1.526, 18.013], [5.752, 2.94, 13.944], [0.635, 5.18, 11.764], [1.436, 9.038, 18.303], [4.632, 9.905, 16.105], [2.067, 4.572, 17.36], [3.274, 6.211, 15.867], [3.612, 8.207, 11.873], [0.07, 9.466, 14.682], [6.973, 10.517, 19.451], [0.583, 7.534, 13.978], [1.111, 7.256, 16.189], [5.465, 7.041, 15.655], [1.148, 1.701, 13.004], [5.172, 8.681, 13.509], [3.079, -0.111, 12.332], [4.101, 4.061, 15.134], [1.96, 3.129, 14.756], [8.7, 2.473, 16.09], [0.389, 10.412, 16.787], [9.794, 0.682, 13.3], [7.285, 9.059, 15.1]]}, "run_times": ["melt and quench of 2 cells with the learned potential PET-MAD, 64 runs (166 atoms): 3,061 to 6,061 s each on 4 vCPUs (AMD EPYC, Intel Xeon).", "r²SCAN relaxation, 127 runs (166 atoms): 162 to 914 s each on 16 vCPUs (AMD EPYC, Intel Xeon).", "HSE06 single point, 4 runs (166 atoms): 492 to 948 s each on 16 vCPUs (AMD EPYC, Intel Xeon)."]}